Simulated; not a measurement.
{"formula": "NaYTe4O10", "space_group": "P4_2/nbc", "property": "relaxed structure and ground state", "method": {"name": "r²SCAN", "program": "VASP 6.6.1", "in_general": "The crystal is relaxed with density functional theory in VASP, a plane-wave PAW code, using r²SCAN, a meta-GGA functional, with spin. DFT starts from a learned potential's guess (PET-MAD or PET-OMat) where that lies near the starting structure, and from the starting structure too where the guess goes far. A few collinear magnetic orders are tried wherever a moment survives, and the relaxation keeps the starting symmetry unless such an order lowers it. All this is at 0 K, for perfectly ordered crystals, without zero-point energy, spin–orbit coupling, a Hubbard U or long-range dispersion forces. VASP gives the energies, forces and stresses, and our own optimiser moves the atoms and the cell, with the stress corrected for the finite cutoff."}, "values": {"volume_Å3_per_atom": 16.88, "density_g_per_cm3": 4.81, "formation_energy_eV_per_atom": -1.712, "cohesive_energy_eV_per_atom": 4.36, "band_gap_eV": 3.73, "least_direct_gap_eV": 3.74, "magnetic_order": "none"}, "structure": {"origin_choice": 2, "cell": {"a": 8.988, "c": 13.376}, "sites": [["Na", "4c", 0.25, 0.25, 0.25], ["Y", "4a", 0.25, 0.25, 0], ["Te", "16k", 0.0344, 0.5579, 0.1205], ["O", "8j", 0.5473, 0.5473, 0.25], ["O", "16k", 0.0293, 0.1241, 0.9479], ["O", "16k", 0.0936, 0.1692, 0.3714]], "relaxed_in": "r²SCAN", "starting_structure": "a measured one from the Crystallography Open Database", "before_relaxation": {"space_group": "P4_2/nbc", "origin_choice": 2, "cell": {"a": 8.934, "c": 13.485}, "sites": [["Na", "4c", 0.25, 0.25, 0.25], ["Y", "4a", 0.25, 0.25, 0], ["Te", "16k", 0.0348, 0.5557, 0.1218], ["O", "8j", 0.5466, 0.5466, 0.25], ["O", "16k", 0.03, 0.1254, 0.9464], ["O", "16k", 0.0924, 0.1694, 0.3716]]}}, "measured": ["Measured at 298 K: a = 8.934 Å and c = 13.485 Å (Kim et al., Inorganic Chemistry, 2014; COD 4341953). The relaxed volume is 0.4% larger. In the measured cell, the relaxed fractional coordinates put every atom within 0.03 Å of its measured place."], "notes_on_the_results": {"notes": ["Relaxed NaYTe₄O₁₀: space group P4_2/nbc, 64 atoms in the primitive cell, 16.88 Å³ per atom, 4.81 g/cm³", "Neighbours: Na has 6 O (4 at 2.27 and 2 at 2.58 Å). Y has 8 O (4 at 2.34 and 4 at 2.39 Å). Te has 4 O (3 at 1.86 to 1.98 and 1 at 2.45 Å) [TeO₃ trigonal pyramid]. O1 has 2 Te at 1.98 Å (135° apart) and 1 Na at 2.58 Å. O2 has 2 Te at 1.87 and 2.45 Å and 1 Y at 2.39 Å. O3 has 1 Te at 1.86 Å, 1 Na at 2.27 Å and 1 Y at 2.34 Å. The shortest Na–Y distance is 3.34 Å.", "Formation energy: −1.712 eV per atom, from bcc Na (space group Im-3m), hcp Y (space group P6_3/mmc, ferromagnetic in r²SCAN, unlike the real metal; the moments lower it by about 40 meV per atom), trigonal Te (space group P3_121) and O₂ molecules.", "Magnetism: no moments survive from a start with parallel spins.", "Band gap (r²SCAN): 3.73 eV, indirect, from a point near k = (0, 0, 0.33) to Γ. At their nearest, the two edges' k-points lie 0.16 Å⁻¹ apart. The least direct gap is 3.74 eV, at Γ. Here k is in the reciprocal axes of the conventional cell."]}, "run_times": {"this_calculation": ["The learned potential PET-MAD, first guess at the structure, which DFT may not use (64 atoms): 19 s on 4 vCPUs (AMD EPYC).", "VASP, r²SCAN single point, 2 runs (64 atoms): 13 min (4 k-points, spin-polarised, light settings) and 47 min (36 k-points) on 16 vCPUs (AMD EPYC).", "The learned potential PET-OMat, finite-difference Hessian to precondition DFT's relaxation (64 atoms): 13 s on 4 vCPUs (AMD EPYC).", "VASP, r²SCAN relaxation (64 atoms, 4 k-points, 3 steps): 18 min on 16 vCPUs (AMD EPYC).", "VASP, r²SCAN single point with band energies, unfinished (64 atoms, 8 k-points): 6.0 h on 16 vCPUs (AMD EPYC).", "VASP, r²SCAN single point with band energies (64 atoms, 36 k-points, bands at 60 k-points): 3.6 h on 16 vCPUs (AMD EPYC).", "Together these used 175 vCPU-hours."]}}